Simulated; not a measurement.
{"formula": "Ti4Ni3Pd2", "space_group": "C2/m", "property": "Bader charges", "method": {"name": "r²SCAN, with Bader's analysis of the density", "program": "our DFT code", "known_error": "In our tests on over 100 crystals, our DFT code's and VASP's mean charges of an element differed by 0.01 e in the median, and by about 0.3 e at most, in perchlorates, where our DFT code's match a calculation with all the electrons."}, "notes": ["Sites are numbered by element in the order of the structure's list, and are given only where an element's atoms differ by 0.05 e or more.", "A Bader charge is not an oxidation state: in a salt it's usually smaller, and in an alloy it also counts how the atoms share the space.", "Our own script averages the atoms' charges, and gives any maximum of the density on a bond between two like atoms of a non-metal or metalloid to those atoms.", "Electrons between the atoms, as in an electride, count as an atom's unless the density has a maximum there.", "The remaining notes are on the crystal's structure and ground state.", "r²SCAN can give a metal moments that are too large, or that the real one lacks, and can choose the wrong order."], "caution": "The crystal's structure or ground state is in some doubt; see the notes after the results.", "structure": {"cell": {"a": 8.42, "b": 3.809, "c": 8.146, "beta": 107.18}, "sites": [["Ti", "4i", 0.0305, 0, 0.3459], ["Ti", "4i", 0.3393, 0, 0.1094], ["Ni", "2a", 0, 0, 0], ["Ni", "4i", 0.3437, 0, 0.4458], ["Pd", "4i", 0.3205, 0, 0.7724]], "relaxed_in": "r²SCAN", "starting_structure": "a calculated one from the Alexandria database"}, "values": {"mean_charges_e": {"Ti": 1.27, "Ni": -0.85, "Pd": -1.26}, "charges_of_unlike_sites_e": {"Ti1": 1.32, "Ti2": 1.23, "Ni1": -1.03, "Ni2": -0.76}, "mean_basin_volumes_Å3": {"Ti": 10.3, "Ni": 15.0, "Pd": 19.2}}, "ground_state": {"method": "r²SCAN", "program": "our DFT code", "energy_above_hull_meV_per_atom": 93, "magnetic_order": "ferromagnetic", "kind_of_order_is_decided_in_this_method": false}, "notes_on_the_results": {"notes": ["The remaining notes are on the crystal's structure and ground state.", "The magnetic order is undecided, since the lowest states are too close to rank with confidence."]}, "run_times": {"this_property": ["Our DFT code, r²SCAN single point with Bader charges (9 atoms, 784 k-points, spin-polarised): 99 s on 16 vCPUs (Intel Xeon)."]}}